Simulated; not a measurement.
{"formula": "NaLiCe2Br8", "space_group": "P2/m", "property": "refractive index and optical absorption", "method": {"name": "r²SCAN+U by independent particles, moved to HSE06's gap, without excitons, local fields, phonons or spin–orbit coupling", "program": "dft", "known_error": "We have no test on magnets, and in our tests on 54 other crystals with direct gaps over 1.2 eV, it missed the refractive index measured below the gap by 3% on average."}, "notes": ["Spin–orbit coupling, which is left out, splits a partly filled f shell, and may change the gap and this spectrum markedly.", "The onsets share the error of HSE06's gap. We have no test on such magnets, and in our tests on 44 magnetic insulators of 3d metals HSE06 missed the measured gap by 0.7 eV on average.", "Coordinates of k are in the reciprocal axes of the conventional cell.", "The remaining notes are on the crystal's structure and ground state.", "In our tests on UO₂, CeO₂ and CeF₃, the gap in r²SCAN+U was about 1 to 3 eV too narrow (against the measured gaps in Chen and Kaltsoyannis, J. Phys. Chem. C 126, 11426, 2022; Lukens et al., Chemical Science, 2023; and Itoh et al., Journal of Luminescence, 2009).", "r²SCAN+U can choose the wrong magnetic order, or give one to a crystal that really has none."], "caution": "Some of these results are doubtful; see the notes after them.", "structure": {"cell": {"a": 6.639, "b": 8.819, "c": 6.921, "beta": 93.03}, "sites": [["Na", "1a", 0, 0, 0], ["Li", "1b", 0, 0.5, 0], ["Ce", "2l", 0.5, 0.2536, 0.5], ["Br", "2m", 0.2706, 0, 0.6628], ["Br", "2n", 0.2658, 0.5, 0.6693], ["Br", "4o", 0.224, 0.2648, 0.1663]], "relaxed_in": "r²SCAN+U (U = 1 eV on Ce)", "starting_structure": "a calculated one from the Alexandria database"}, "values": {"refractive_index_at_long_wavelengths": 1.71, "electronic_permittivity": 2.93, "refractive_index_at_589_nm": 1.74, "refractive_index_at_589_nm_by_polarisation": {"at 39° from a": 1.7, "along b": 1.74, "at 42° from c": 1.77}, "birefringence_at_long_wavelengths": 0.064, "birefringence_at_589_nm": 0.069, "abbe_number": 43, "onset_of_direct_absorption_at_1_per_μm_eV": 5.65, "onset_above_band_gap_eV": 1.17, "onset_of_direct_absorption_at_10_per_μm_eV": 6.6, "direct_absorption_at_589_nm_per_μm": 0, "efficiency_of_an_ideal_solar_cell_0.5_μm_thick_by_direct_absorption_percent": 0.0}, "ground_state": {"method": "r²SCAN+U", "program": "dft", "energy_above_hull_meV_per_atom": 50, "magnetic_order": "antiferromagnetic", "kind_of_order_is_decided_in_this_method": false}, "notes_on_the_results": {"notes": ["Every transition is moved up by 2.41 eV, which makes the least direct gap 4.48 eV, as in HSE06. That is also its band gap, to within 0.02 eV.", "The transition across r²SCAN+U's least direct gap, at the zone-boundary point k = (0.5, 0.5, −0.5), is forbidden or nearly so: its Kane energy 2|p|²/m is under 0.01 eV. No transition at that point up to 3.0 eV higher has a mean Kane energy of 1 eV.", "Direct absorption that is under 1 per μm, but can still matter in a thick piece, begins at the least direct gap of 4.48 eV.", "Some polarisation reaches 1 per μm at 5.21 eV, but from 5.40 to 5.59 eV none does, and only at 5.74 eV do they all. The first polarisation lies at 40° from c and the last along b, 90° apart. In between, the strongest absorption falls back to 0.36 per μm, at 5.52 eV.", "Up to 11 eV, the mean ε₂, smoothed by 0.1 eV, has peaks of 1.0 at 6.8 eV, 4.4 at 7.9 eV and 5.2 at 10.3 eV.", "The shift exceeds the gap that it corrects, so the strength of the absorption near the edge is uncertain. Where that absorption is strong, the index is uncertain too, even at long wavelengths. In a magnet one shift for all transitions is crude, and those within an ion's own shell, which colour many such crystals, are missing. r²SCAN+U misplaces the f levels of Ce, so the transitions from or to them are unreliable.", "A weaker band lies below the main absorption, and the onset at 1 per μm may be either's.", "The remaining notes are on the crystal's structure and ground state.", "The magnetic order is undecided, since the lowest states are too close to rank with confidence.", "The gap depends on the order: in r²SCAN+U and on the same k-points, another state, with a net moment of 2.0 μB per formula unit, has a gap that is 0.06 eV narrower."]}, "run_times": {"this_property": ["HSE06 single point with band energies (12 atoms, 24 k-points, bands at 4 k-points, spin-polarised): 12 min on 16 vCPUs (Intel Xeon).", "r²SCAN+U single point with independent-particle optics, 2 runs (12 atoms, 96 k-points, spin-polarised): 1.8 min (1 k-point for the optics, 49 empty bands) and 19 min (94 empty bands, k·p interpolation between the k-points) on 16 vCPUs (Intel Xeon).", "Together these used 8.6 vCPU-hours."]}}